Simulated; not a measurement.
{"formula": "Ce2CoIn8", "space_group": "P4/mmm", "property": "orbital make-up of the electronic states", "method": {"name": "r²SCAN, with Löwdin's projections of the states", "program": "our DFT code", "known_error": "In our tests on 61 crystals, our DFT code and VASP agreed within 0.05 eV on a centre and 1 point on a share nine times in ten, but another choice of orbitals often changes a share by 10 to 60% of itself, and typically moves a centre by 0.1 eV, or by 0.3 for an early metal's d and 0.7 for a metal's p."}, "notes": ["Our DFT code projects the states on free atoms' orbitals, made orthogonal by Löwdin's method, and our own script averages over energy, so counts and shares are approximate.", "A shell's centre is the mean energy of the middle 80% of its filled states, over all its element's atoms, and its marks are the means around their 10% and 90% points. Its count includes its share of the bonds, so a formally empty shell has one too.", "Energies are from the Fermi level, and states are counted down to −12 eV, or −17 for Ce 5d, In 5s and In 5p. A shell may have gaps between its marks, so its centre is a mean and needn't be a level. Weight in a distant band can pull a mark far out, and the centre too.", "Densities of states are of both spins, and are converged to about 5%, except beside narrow peaks and in dips. Those at the Fermi level are averaged over about 0.1 eV, so beside a steep edge they take in its tail.", "The rest of the states lies in shells that aren't named, such as most elements' outer s, or in no orbital, as between the atoms. Most metals' empty p shells aren't projected on, so their neighbours' counts and shares take in part of that weight.", "The d shell of Ce is wide enough to take in part of the neighbours' states, so its weight in the filled states and at the Fermi level can be too high.", "These states are calculated without spin–orbit coupling, which would split Ce 4f and In 5p.", "The remaining notes are on the crystal's structure and ground state.", "r²SCAN leaves the 4f electron of trivalent Ce at the Fermi level, which can make an insulator a metal. A partly filled 4f shell has several states in r²SCAN, and a calculation can end in one that is up to 0.1 eV per atom above the lowest.", "r²SCAN can give a metal moments that are too large, or that the real one lacks, and can choose the wrong order."], "values": {"filled_shells": {"Ce 5d": {"electrons_per_atom": 2.6, "centre_eV": -2.26, "lower_mark_eV": -5.9, "upper_mark_eV": -0.5}, "Ce 4f": {"electrons_per_atom": 1.1, "centre_eV": -0.41, "lower_mark_eV": -1.1, "upper_mark_eV": -0.1}, "Co 3d": {"electrons_per_atom": 7.9, "centre_eV": -1.52, "lower_mark_eV": -2.7, "upper_mark_eV": -0.5}, "In 5s": {"electrons_per_atom": 1.1, "centre_eV": -5.4, "lower_mark_eV": -8.1, "upper_mark_eV": -2.3}, "In 5p": {"electrons_per_atom": 1.9, "centre_eV": -2.86, "lower_mark_eV": -6.9, "upper_mark_eV": -0.7}}, "states_at_the_fermi_level_per_eV_per_atom": 0.51, "mean_states_per_eV_per_atom_in_ranges_from_the_fermi_level": {"−1.5 to 0 eV": 0.83, "−0.3 to 0 eV": 0.57, "0 to 0.3 eV": 0.57, "0 to 1.5 eV": 1.36}, "shares_at_the_fermi_level_percent": {"In 5p": 32, "Ce 4f": 27, "Co 3d": 16, "Ce 5d": 15, "In 5s": 8, "the rest": 2}, "states_at_the_fermi_level_per_eV_per_atom_of_its_element": {"Ce 5d": 0.43, "Ce 4f": 0.76, "Co 3d": 0.89, "In 5s": 0.056, "In 5p": 0.22}}, "structure": {"cell": {"a": 4.657, "c": 12.237}, "sites": [["Ce", "2g", 0, 0, 0.3044], ["Co", "1a", 0, 0, 0], ["In", "2e", 0, 0.5, 0.5], ["In", "2h", 0.5, 0.5, 0.3064], ["In", "4i", 0, 0.5, 0.1174]], "relaxed_in": "r²SCAN", "starting_structure": "a measured one from the Crystallography Open Database"}, "ground_state": {"method": "r²SCAN", "program": "our DFT code", "energy_above_hull_meV_per_atom": 0, "magnetic_order": "antiferromagnetic"}, "notes_on_the_results": {"notes": ["Within 1.5 eV of the Fermi level the density of states, per eV and atom and averaged over about 0.1 eV, is highest (3.13) at +1.35 eV. Within 1.5 eV of the Fermi level it is lowest (0.51) at +0.05 eV."]}, "run_times": {"this_property": ["Our DFT code, r²SCAN single point with density of states (22 atoms, 108 k-points, 600-point k-mesh for the density of states, spin-polarised): 1.9 min on 16 vCPUs (AMD EPYC)."]}}